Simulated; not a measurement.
{"formula": "K2Li2NpO4", "space_group": "C2/m", "property": "effective masses", "method": {"name": "r²SCAN without spin–orbit coupling or phonons, as the bare bands' conductivity masses, averaged over each edge's carriers at 300 K", "program": "The DFT code and BoltzTraP2 26.3.1"}, "notes": ["A carrier's mass is the harmonic mean over directions.", "The distance to the next band is the least at one k-point, among the states within 0.1 eV of the edge.", "The masses are averaged over magnetic domains.", "The moments are held in their order, which a real crystal may have lost at 300 K. Another order, even of nearly the same energy, can halve or double a heavy mass.", "Values are capped at 50 mₑ. A heavier mass is only rough, and the interpolation's noise can make it far too light.", "In reality an actinide's 5f bands are much changed by spin–orbit coupling and by correlation, which are left out, so the figures for any edge that is made of them are only a rough guide.", "The remaining notes are on the crystal's structure and ground state.", "A partly filled 5f shell has several states in r²SCAN, and a calculation can end in one that is up to 0.1 eV per atom above the lowest, with another gap and another ranking of the magnetic orders.", "The ground state's moments on neptunium are the spins alone, without the orbital moments that spin–orbit coupling brings. The real moments on neptunium, and their order, may be quite different, or they may vanish.", "r²SCAN puts the filled 5f levels of neptunium too high and the empty ones too low, so the real gap may be much wider than r²SCAN's, as it was by 1.5 to 2 eV in our tests of three dioxides.", "With spin–orbit coupling a gap in r²SCAN is usually too narrow, so it needn't be nearer the real one than the gap without.", "r²SCAN can choose the wrong magnetic order, or give one to a crystal that really has none."], "caution": "Some of these results are doubtful; see the notes after them.", "structure": {"cell": {"a": 12.398, "b": 3.485, "c": 6.447, "beta": 112.24}, "sites": [["K", "4i", 0.1397, 0, 0.5683], ["Li", "4i", 0.3165, 0, 0.0202], ["Np", "2a", 0, 0, 0], ["O", "4i", 0.1938, 0, 0.1362], ["O", "4i", 0.4824, 0, 0.2153]], "relaxed_in": "r²SCAN", "starting_structure": "a calculated one from the Alexandria database"}, "values": {"electron_mass_mₑ": 8.4, "electron_masses_by_direction_mₑ": {"along b": 4.0, "at 18° from c": 13, "at 18° from the normal to the bc plane": 29}, "electron_density_of_states_mass_mₑ": 7.4, "effective_density_of_conduction_states_at_300_K_per_cm3": 5e+20, "distance_to_the_next_conduction_band_of_its_spin_eV": 0.1, "hole_mass_mₑ": "over 50", "hole_masses_by_direction_mₑ": {"at 12° from c": 39, "along b": "over 50", "at 12° from the normal to the bc plane": "over 50"}, "hole_density_of_states_mass_mₑ": 19, "effective_density_of_valence_states_at_300_K_per_cm3": 2e+21, "distance_to_the_next_valence_band_of_its_spin_eV": 0.07}, "ground_state": {"method": "r²SCAN", "program": "dft", "energy_above_hull_meV_per_atom": 26, "magnetic_order": "antiferromagnetic"}, "notes_on_the_results": {"notes": ["Holes: 39.0 mₑ at 12° from c, 56 along b and 130 at 12° from the normal to the bc plane, with a harmonic mean of 59. Their density-of-states mass, with all bands and valleys, is 18.8 mₑ. At the edge's own wavevector, the next band of its spin lies 0.10 eV lower. Among the states within 0.1 eV of the edge, that vertical distance falls to about 0.07 eV.", "The gap of these bands, 1.54 eV, is well under HSE06's, 3.58, so their edges may be other states than the real ones, or have other shapes.", "The magnetic cell is twice as large as the crystal's primitive cell. That folds the bands, so the next band can be the same one, brought from another wavevector."], "on_the_method": {"known_error": "We have no test on magnets or on bands as narrow as its electrons' and holes', whose masses depend strongly on the functional, and whose real carriers often hop as small polarons."}}, "run_times": {"this_property": ["r²SCAN single point with band energies, 4 runs (18 atoms, 150 k-points, spin-polarised): from 89 s (bands at 110 k-points) to 3.2 min (bands at 193 k-points) on 16 vCPUs, summing to 10 min.", "BoltzTraP2, band interpolation and Boltzmann transport (18 atoms, 14 bands, 263 irreducible k-points): 5 s on 4 vCPUs (AMD EPYC).", "Together these used 2.8 vCPU-hours."]}}